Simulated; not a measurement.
{"formula": "ScHfCu4", "space_group": "F-43m", "property": "orbital make-up of the electronic states", "method": {"name": "r²SCAN, with Löwdin's projections of the states", "program": "our DFT code", "known_error": "In our tests on 61 crystals, our DFT code and VASP agreed within 0.05 eV on a centre and 1 point on a share nine times in ten, but another choice of orbitals often changes a share by 10 to 60% of itself, and typically moves a centre by 0.1 eV, or by 0.3 for an early metal's d and 0.7 for a metal's p."}, "notes": ["Our DFT code projects the states on free atoms' orbitals, made orthogonal by Löwdin's method, and our own script averages over energy, so counts and shares are approximate.", "A shell's centre is the mean energy of the middle 80% of its filled states, over all its element's atoms, and its marks are the means around their 10% and 90% points. Its count includes its share of the bonds, so a formally empty shell has one too.", "Energies are from the Fermi level, and states are counted down to −12 eV, or −17 for Sc 3d and Hf 5d. A shell may have gaps between its marks, so its centre is a mean and needn't be a level. Weight in a distant band can pull a mark far out, and the centre too.", "Densities of states are of both spins, and are converged to about 5%, except beside narrow peaks and in dips. Those at the Fermi level are averaged over about 0.1 eV, so beside a steep edge they take in its tail.", "The rest of the states lies in shells that aren't named, such as most elements' outer s, or in no orbital, as between the atoms. Most metals' empty p shells aren't projected on, so their neighbours' counts and shares take in part of that weight.", "The d shell of Sc is wide enough to take in part of the neighbours' states, so its weight in the filled states and at the Fermi level can be too high.", "These states are calculated without spin–orbit coupling, which would split Hf 5d."], "structure": {"cell": {"a": 7.059}, "sites": [["Sc", "4a", 0, 0, 0], ["Hf", "4c", 0.25, 0.25, 0.25], ["Cu", "16e", 0.625, 0.625, 0.625]], "relaxed_in": "r²SCAN", "starting_structure": "a calculated one from the Alexandria database"}, "values": {"filled_shells": {"Sc 3d": {"electrons_per_atom": 1.9, "centre_eV": -2.16, "lower_mark_eV": -5.0, "upper_mark_eV": -0.2}, "Hf 5d": {"electrons_per_atom": 3.3, "centre_eV": -2.22, "lower_mark_eV": -5.0, "upper_mark_eV": -0.2}, "Cu 3d": {"electrons_per_atom": 9.7, "centre_eV": -3.34, "lower_mark_eV": -4.5, "upper_mark_eV": -2.2}}, "states_at_the_fermi_level_per_eV_per_atom": 0.71, "mean_states_per_eV_per_atom_in_ranges_from_the_fermi_level": {"−1.5 to 0 eV": 0.59, "−0.3 to 0 eV": 0.86, "0 to 0.3 eV": 0.71, "0 to 1.5 eV": 0.79}, "shares_at_the_fermi_level_percent": {"Hf 5d": 34, "Sc 3d": 24, "Cu 3d": 18, "the rest": 24}, "states_at_the_fermi_level_per_eV_per_atom_of_its_element": {"Sc 3d": 1.0, "Hf 5d": 1.46, "Cu 3d": 0.19}}, "ground_state": {"method": "r²SCAN", "program": "our DFT code", "energy_above_hull_meV_per_atom": 87, "magnetic_order": "none"}, "notes_on_the_results": {"notes": ["Within 1.5 eV of the Fermi level the density of states, per eV and atom and averaged over about 0.1 eV, is highest (2.27) at +0.55 eV. It stays above half of that from +0.38 to +0.68 eV. Within 1.5 eV of the Fermi level it is lowest (0.24) at +1.05 eV.", "The remaining notes are on the crystal's structure and ground state.", "Another structure of this formula, one from OQMD in space group P4/mmm, lies 70 meV per atom below the crystal."]}, "run_times": {"this_property": ["Our DFT code, r²SCAN single point with density of states (6 atoms, 9×9×9 k-mesh, 16×16×16 k-mesh for the density of states): 51 s on 4 vCPUs (Intel Xeon)."]}}